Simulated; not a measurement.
{"formula": "LaYRu4", "space_group": "R3m", "property": "magnetic moments under pressure", "method": {"name": "r²SCAN, from cells of slightly less and more volume with the shape and atoms relaxed, at 0 K", "program": "dft", "known_error": "In our tests of r²SCAN on three strongly magnetic metals, the net moment's fall with pressure was within 12% of the measured one in two of them, but three times too small in YFe₂, and in 29 crystals whose d ln m/d ln V was 1 or more, another meta-GGA found no magnetic order in half, and typically differed by a factor of two in the rest."}, "caution": "Some of these results are doubtful; see the notes after them.", "structure": {"cell": {"a": 5.398, "c": 13.108}, "sites": [["La", "3a", 0, 0, 0], ["Y", "3a", 0, 0, 0.2511], ["Ru", "3a", 0, 0, 0.638], ["Ru", "9b", 0.1611, 0.8389, 0.4612]], "relaxed_in": "r²SCAN", "starting_structure": "a calculated one from the Alexandria database"}, "values": {"log_moment_slope_with_log_volume": 6.93, "hydrostatic_bulk_modulus_GPa": 145}, "ground_state": {"method": "r²SCAN", "program": "dft", "energy_above_hull_meV_per_atom": 77, "magnetic_order": "antiferromagnetic", "kind_of_order_is_decided_in_this_method": false}, "notes_on_the_results": {"notes": ["With 2% less and more volume (steps of 0.02 in ln V), and the shape and atoms relaxed, in the same magnetic order, the pressure changes by +3.05 and −2.77 GPa, which is a bulk modulus of 145 GPa. Each 1% of volume changes a by 0.38% and c by 0.24%.", "The integral of the spin density's size, which is 0.16 μB per atom, changes by −15.99% when squeezed and by +11.75% when stretched, so d ln m/d ln V is 6.93.", "Its elastic constants didn't settle whether the structure is mechanically stable, and these results are for it with its symmetry kept.", "The remaining notes are on the crystal's structure and ground state.", "The crystal's relaxation began in space group F-43m with 6 atoms in the primitive cell, and didn't keep that symmetry.", "The magnetic order is undecided, since the lowest states are too close to rank with confidence. DFT often gives a metal weak moments that the real one lacks, so this one's may not be real."]}, "run_times": {"this_property": ["r²SCAN relaxation in a fixed cell, 5 runs (12 atoms, 500 k-points, spin-polarised): from 35 s (3 steps) to 60 s (4 steps) on 16 vCPUs (Intel Xeon), summing to 4.2 min."]}}